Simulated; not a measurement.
{"formula": "Ba5Sn2Bi5", "space_group": "C2/m", "property": "relaxed structure and formation energy", "method": {"name": "r²SCAN+rVV10", "program": "dft"}, "notes": ["A learned potential took the relaxation's first steps, and DFT finished it. No distortion of lower symmetry was looked for, except any that an order of spins or orbitals brings, so the crystal may be unstable against one.", "The values with spin–orbit coupling rest on a further run, with no atom moved. All the others leave it out.", "The hull is built from a list of measured and predicted phases of these elements, in the same method. Most of those were relaxed by a learned potential and then loosely by DFT, which in a few left the potential's cell as it was.", "Without spin–orbit coupling, which lowers free atoms of Tl, Pb, Bi and Po, the cohesive energy is too high.", "The states at the Fermi level are averaged over about 0.1 eV.", "A label such as Ba1 counts that element's sites, in the structure's order.", "The formation energy is relative to bcc Ba, grey Sn and rhombohedral Bi.", "Our list of phases has no other structure of this formula, so none was compared."], "values": {"formation_energy_eV_per_atom": -0.879, "energy_above_hull_meV_per_atom": 68, "cohesive_energy_eV_per_atom": 3.45, "band_gap_eV": 0.0, "states_at_fermi_level_per_eV_per_atom": 0.32, "unenhanced_sommerfeld_coefficient_mJ_per_K2_per_mol_of_atoms": 0.75, "density_g_per_cm3": 6.95, "volume_Å3_per_atom": 39.2, "magnetic_order": "none", "formation_energy_with_spin_orbit_eV_per_atom": -0.877, "band_gap_with_spin_orbit_eV": 0.0, "states_at_fermi_level_with_spin_orbit_per_eV_per_atom": 0.34, "dimensions_of_bonding": 3, "is_polar": false, "nearest_neighbours_Å": {"Sn–Bi": 2.92, "Bi–Bi": 3.28, "Ba–Sn": 3.45, "Ba–Bi": 3.51}, "neighbours": {"Ba1": "6 Bi (2 at 3.59 and 4 at 3.70 Å) and 4 Sn at 4.03 Å", "Ba2": "3 Sn (1 at 3.45 and 2 at 3.49 Å), 7 Bi at 3.66 to 4.15 Å and 1 Ba at 3.88 Å", "Ba3": "7 Bi (5 at 3.51 to 3.65 and 2 at 4.25 Å), 1 Ba at 3.88 Å and 1 Sn at 4.19 Å", "Sn": "3 Bi (1 at 2.92 and 2 at 3.04 Å) and 5 Ba (1 at 3.45, 2 at 3.49 and 2 at 4.03 Å) [1 more Ba at 4.19 Å]", "Bi1": "2 Bi at 3.28 Å (180° apart) and 8 Ba (4 at 3.66 and 4 at 4.25 Å)", "Bi2": "2 Sn at 3.04 Å, 1 Bi at 3.28 Å and 6 Ba at 3.53 to 4.08 Å", "Bi3": "1 Sn at 2.92 Å and 7 Ba (5 at 3.51 to 3.70 and 2 at 4.15 Å)"}, "lowest_mixture_of_other_formulas": [{"formula": "Ba2Bi3", "space_group": "Immm", "share_of_atoms": 0.481, "formation_energy_eV_per_atom": -0.952, "structure_is_from": "the Materials Project"}, {"formula": "Ba11Bi10", "space_group": "Immm", "share_of_atoms": 0.269, "formation_energy_eV_per_atom": -1.142, "structure_is_by_analogy": true}, {"formula": "BaSn2", "space_group": "P-3m1", "share_of_atoms": 0.25, "formation_energy_eV_per_atom": -0.726, "structure_is_from": "the Materials Project"}], "energy_above_that_mixture_meV_per_atom": 68}, "structure": {"cell": {"a": 17.713, "b": 4.889, "c": 13.483, "beta": 126.32}, "sites": [["Ba", "2a", 0, 0, 0], ["Ba", "4i", 0.3201, 0, 0.4265], ["Ba", "4i", 0.3686, 0, 0.1808], ["Sn", "4i", 0.3542, 0, 0.7063], ["Bi", "2c", 0, 0, 0.5], ["Bi", "4i", 0.0458, 0, 0.2975], ["Bi", "4i", 0.3078, 0, 0.8812]], "relaxed_in": "r²SCAN+rVV10", "before_relaxation": {"source": "a calculated one from the Alexandria database", "space_group": "C2/m", "cell": {"a": 17.857, "b": 4.974, "c": 13.725, "beta": 126.43}, "sites": [["Ba", "2a", 0, 0, 0], ["Ba", "4i", 0.3207, 0, 0.4294], ["Ba", "4i", 0.3676, 0, 0.1786], ["Sn", "4i", 0.3552, 0, 0.7084], ["Bi", "2c", 0, 0, 0.5], ["Bi", "4i", 0.0457, 0, 0.2989], ["Bi", "4i", 0.3073, 0, 0.8813]]}}, "notes_on_the_results": {"notes": ["No moments survive from a start with parallel spins."], "on_the_method": {"known_error": "On compounds with a large volume per atom in our tests, it missed measured formation enthalpies by 0.06 eV per atom and volumes by 1.7% on average. Its competing phases and elements may have used any of our builds. Put on one zero, their energies agreed within 0.13 meV per atom in nine of ten, but about one magnetic run in fifty ended in another state."}}, "run_times": {"relaxation_and_ground_state": ["The learned potential PET-MAD, first guess at the structure, which DFT may not use (12 atoms): 17 s on 4 vCPUs (AMD EPYC).", "r²SCAN+rVV10 single point (12 atoms, 24 k-points, spin-polarised): 35 s on 4 vCPUs (Intel Xeon).", "r²SCAN+rVV10 single point, 2 runs (12 atoms, 81 k-points, light settings): 4 s and 7 s (spin-polarised) on 16 vCPUs (AMD EPYC).", "r²SCAN+rVV10 relaxation, 2 runs (12 atoms): 26 s (200 k-points, 5 steps) and 43 s (108 k-points, 8 steps) on 16 vCPUs (Intel Xeon).", "r²SCAN+rVV10 single point with band energies (12 atoms, 108 k-points, bands at 156 k-points): 27 s on 16 vCPUs (Intel Xeon).", "r²SCAN+rVV10 single point with density of states (12 atoms, 54 k-points, 432-point k-mesh for the density of states): 10 s on 16 vCPUs (AMD EPYC).", "r²SCAN+rVV10+SOC single point with density of states (12 atoms, 54 k-points, 432-point k-mesh for the density of states): 87 s on 16 vCPUs (Intel Xeon).", "Together these used 58 vCPU-minutes."]}}